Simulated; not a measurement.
{"formula": "NaSr3RuO6", "space_group": "R-3c", "property": "magnetic ground state among collinear orders", "method": {"name": "r²SCAN", "program": "dft", "known_error": "On insulators without a U in our tests, it told rightly whether a magnet has a net moment or is an antiferromagnet in 124 of 135, missed measured ordered moments by 0.4 μB on average, and gave an order to 9 of 22 that really have none. Its competing phases and elements may have used one too. Put on one zero, their energies agreed within 0.13 meV per atom in nine of ten, but about one magnetic run in fifty ended in another state."}, "notes": ["The moments are spins alone, and a site's is that within a sphere whose radius is about 0.4 of its atom's shortest bond. That holds only a third to three quarters of a 4d or 5d ion's spin."], "caution": "Some of these results are doubtful; see the notes after them.", "values": {"magnetic_order": "antiferromagnetic", "kind_of_order_is_decided_in_this_method": true, "net_moment_μB_per_formula_unit": 0.0, "site_moments_μB": {"Ru": [1.58, -1.58], "O": [0.11, -0.11]}, "list_of_orders": [{"order": "the ground state's order (spins opposed in all of the Ru–Ru pairs at 5.76 Å, all at 5.88 Å and none at 6.76 Å)", "energy_meV_per_magnetic_atom": -22}, {"order": "spins opposed in all of the Ru–Ru pairs at 5.76 Å, 1/3 at 5.88 Å and 2/3 at 6.76 Å", "energy_meV_per_magnetic_atom": -13.1}, {"order": "spins opposed in half of the Ru–Ru pairs at 5.76 Å, half at 5.88 Å and all at 6.76 Å", "energy_meV_per_magnetic_atom": -11.2}, {"order": "spins opposed in half of the Ru–Ru pairs at 5.76 Å, half at 5.88 Å and 1/3 at 6.76 Å", "energy_meV_per_magnetic_atom": -11.1}, {"order": "parallel spins", "energy_meV_per_magnetic_atom": 0}]}, "structure": {"cell": {"a": 9.632, "c": 11.511}, "sites": [["Na", "6a", 0, 0, 0.25], ["Sr", "18e", 0.3581, 0, 0.25], ["Ru", "6b", 0, 0, 0], ["O", "36f", 0.0229, 0.1774, 0.4005]], "relaxed_in": "r²SCAN", "starting_structure": "a measured one from the Crystallography Open Database"}, "ground_state": {"method": "r²SCAN", "program": "dft", "energy_above_hull_meV_per_atom": 0}, "notes_on_the_results": {"notes": ["By their coarse meshes of k-points, the list's energies can be several meV off.", "Spins are opposed in all of the Ru–Ru pairs at 5.76 Å and in all at 5.88 Å. The spins form alternating (101) layers, 3.4 Å apart.", "This is the lowest state found from seven collinear starts. The list's distances and energies, per Ru, are from rougher runs with fewer k-points, on the structure relaxed from parallel spins. With the full k-points, and relaxed only where that promised a gain, this state lies 21 meV per Ru below parallel spins. Relaxing this order promised next to no gain, so its structure is the one to which the parallel start relaxed. The list leaves out further states, from −8.9 up.", "Without a U, the gap in r²SCAN of a compound with moments on an open d shell can be several times too narrow.", "The ground state leaves out spin–orbit coupling, which is strong on Ru, and can change or remove the moments, and with them the order and any gap."]}}